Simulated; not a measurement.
{"formula": "Ca2ZnCrN4", "space_group": "Pmn2_1", "property": "refractive index and optical absorption", "method": {"name": "r²SCAN by independent particles, moved to HSE06's gap, without excitons, local fields, phonons or spin–orbit coupling", "program": "dft", "known_error": "In our tests on 54 crystals with direct gaps over 1.2 eV, it missed the refractive index measured below the gap by 3% on average, while Abbe numbers were about a quarter too high, and absorption near the edge was often only half the measured."}, "notes": ["The onsets share the error of HSE06's gap. In our tests on eight compounds of Cr, Fe, Co or Ni without moments, HSE06's gap was always wider than the measured one, by 0.5 to 2.3 eV, about as much as it lay above plain r²SCAN's.", "Coordinates of k are in the reciprocal axes of the conventional cell.", "The remaining notes are on the crystal's structure and ground state.", "The gap in r²SCAN is typically 20 to 30% too narrow, by our tests."], "values": {"refractive_index_at_long_wavelengths": 2.63, "electronic_permittivity": 6.9, "refractive_index_at_589_nm": 2.98, "refractive_index_at_589_nm_by_polarisation": {"along a": 3.27, "along b": 2.78, "along c": 2.88}, "birefringence_at_long_wavelengths": 0.197, "birefringence_at_589_nm": 0.492, "abbe_number": null, "onset_of_direct_absorption_at_1_per_μm_eV": 2.18, "onset_above_band_gap_eV": 0.21, "onset_of_direct_absorption_at_10_per_μm_eV": 2.94, "direct_absorption_at_589_nm_per_μm": 0, "efficiency_of_an_ideal_solar_cell_0.5_μm_thick_by_direct_absorption_percent": 16.9}, "structure": {"cell": {"a": 6.658, "b": 5.703, "c": 5.57}, "sites": [["Ca", "4b", 0.2474, 0.2279, 0], ["Zn", "2a", 0, 0.7674, 0.0194], ["Cr", "2a", 0, 0.2055, 0.5236], ["N", "2a", 0, 0.0414, 0.2633], ["N", "2a", 0, 0.9977, 0.7478], ["N", "4b", 0.2215, 0.3647, 0.5513]], "relaxed_in": "r²SCAN", "starting_structure": "a calculated one from the Alexandria database"}, "ground_state": {"method": "r²SCAN", "program": "dft", "energy_above_hull_meV_per_atom": 48, "magnetic_order": "none"}, "notes_on_the_results": {"notes": ["Every transition is moved up by 0.80 eV, which makes the least direct gap 2.14 eV, as in HSE06. The band gap in HSE06 is 1.97 eV, and without phonons nothing is absorbed between the two.", "The transition across r²SCAN's least direct gap, at a point near k = (0, 0.16, 0), is forbidden or nearly so: its Kane energy 2|p|²/m is under 0.01 eV. No transition at that point up to 3.0 eV higher has a mean Kane energy of 1 eV.", "Some polarisation reaches 1 per μm at 2.15 eV, and at 2.77 eV all of them do, a spread of 0.62 eV. By axis, it is first reached at 2.15 eV along a, 2.77 eV along b and 2.29 eV along c.", "Up to 9 eV, the mean ε₂, smoothed by 0.1 eV, has peaks of 7.3 at 3.4 eV and 9.0 at 5.9 eV.", "The mean index rises by 0.2326 from 656 to 486 nm, for an Abbe number of 8.5, which doesn't count, since the crystal absorbs at or near those wavelengths.", "Sunlight (AM1.5G) offers 15.2 mA/cm² above the band gap of 1.97 eV, of which a film 500 nm thick on a mirror, with no reflection at its front, absorbs 11.0 by direct transitions. With only the radiative loss of a perfect absorber with that gap, a film's efficiency would be 16.9%."]}, "run_times": {"this_property": ["HSE06 single point with band energies (16 atoms, 90 k-points, bands at 9 k-points): 33 s on 16 vCPUs (AMD EPYC).", "r²SCAN single point with independent-particle optics (16 atoms, 96 k-points, 48-point k-mesh for the optics, 143 bands, k·p interpolation between the k-points): 75 s on 4 vCPUs (AMD EPYC).", "r²SCAN single point with independent-particle optics (16 atoms, 96 k-points, 1 k-point for the optics, 51 empty bands): 44 s on 4 vCPUs (AMD EPYC).", "Together these used 17 vCPU-minutes."]}}